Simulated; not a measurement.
{"formula": "Ba5P5I3", "space_group": "C2/m", "property": "electric field gradients and quadrupole couplings", "method": {"name": "r²SCAN+rVV10", "program": "dft", "known_error": "In our tests on 74 crystals, 83 quadrupole couplings of various elements lay typically 10% from the measured ones, and within 25% four times in five, though small ones can be far off."}, "notes": ["The gradients are for atoms at rest. Vzz is the tensor's principal value of largest size. A coupling is the size of eQVzz/h, for the isotope's tabulated quadrupole moment Q (Stone, IAEA, INDC(NDS)-0833, 2021). A site's number counts its element's sites in the structure's order.", "Spin–orbit coupling is left out, which can move the gradients at and beside I. In our tests it moved some heavy elements' by next to nothing, and Bi's in Bi₂Se₃ by over half."], "caution": "Some of these results are doubtful; see the notes after them.", "values": {"sites": {"Ba1": {"Vzz_1e21_V_per_m2": -4.0, "asymmetry": 0.78, "isotope": "137Ba", "quadrupole_coupling_size_MHz": 22.8, "highest_NQR_line_MHz": 12.5}, "Ba2": {"Vzz_1e21_V_per_m2": 4.94, "asymmetry": 0.03, "isotope": "137Ba", "quadrupole_coupling_size_MHz": 28.2, "highest_NQR_line_MHz": 14.1}, "Ba3": {"Vzz_1e21_V_per_m2": -2.98, "asymmetry": 0.38, "isotope": "137Ba", "quadrupole_coupling_size_MHz": 17.0, "highest_NQR_line_MHz": 8.69}, "Ba4": {"Vzz_1e21_V_per_m2": -4.55, "asymmetry": 0.93, "isotope": "137Ba", "quadrupole_coupling_size_MHz": 26.0, "highest_NQR_line_MHz": 14.7}, "Ba5": {"Vzz_1e21_V_per_m2": -2.68, "asymmetry": 0.32, "isotope": "137Ba", "quadrupole_coupling_size_MHz": 15.3, "highest_NQR_line_MHz": 7.78}, "P1": {"Vzz_1e21_V_per_m2": 6.95, "asymmetry": 0.73}, "P2": {"Vzz_1e21_V_per_m2": 4.99, "asymmetry": 0.07}, "P3": {"Vzz_1e21_V_per_m2": 7.42, "asymmetry": 0.75}, "P4": {"Vzz_1e21_V_per_m2": 10.2, "asymmetry": 0.15}, "P5": {"Vzz_1e21_V_per_m2": 6.81, "asymmetry": 0.72}, "I1": {"Vzz_1e21_V_per_m2": -4.94, "asymmetry": 0.82, "Vzz_axis": "at 65° to its shortest bond (to Ba)", "isotope": "127I", "quadrupole_coupling_size_MHz": 82.1, "highest_NQR_line_MHz": 22.4}, "I2": {"Vzz_1e21_V_per_m2": -9.3, "asymmetry": 0.73, "Vzz_axis": "along b", "isotope": "127I", "quadrupole_coupling_size_MHz": 155, "highest_NQR_line_MHz": 42.8}, "I3": {"Vzz_1e21_V_per_m2": -8.82, "asymmetry": 0.14, "Vzz_axis": "at 90° to its shortest bond (to Ba)", "isotope": "127I", "quadrupole_coupling_size_MHz": 147, "highest_NQR_line_MHz": 43.8}}}, "structure": {"cell": {"a": 42.621, "b": 4.548, "c": 9.428, "beta": 92.5}, "sites": [["Ba", "4i", 0.0413, 0, 0.3492], ["Ba", "4i", 0.0594, 0, 0.794], ["Ba", "4i", 0.2604, 0, 0.2243], ["Ba", "4i", 0.3422, 0, 0.9506], ["Ba", "4i", 0.3612, 0, 0.4155], ["P", "4i", 0.1303, 0, 0.8262], ["P", "4i", 0.1797, 0, 0.7835], ["P", "4i", 0.2093, 0, 0.9746], ["P", "4i", 0.436, 0, 0.4415], ["P", "4i", 0.4854, 0, 0.3959], ["I", "4i", 0.1245, 0, 0.2979], ["I", "4i", 0.29, 0, 0.605], ["I", "4i", 0.4494, 0, 0.932]], "relaxed_in": "r²SCAN+rVV10", "starting_structure": "a measured one from the Crystallography Open Database"}, "ground_state": {"method": "r²SCAN+rVV10", "program": "dft", "energy_above_hull_meV_per_atom": 0, "magnetic_order": "none"}, "notes_on_the_results": {"notes": ["By Löwdin's projections, I1's p orbital along the axis of Vzz holds 1.81 electrons, and the two across it 1.76 each on average; I2's p orbital along the axis of Vzz holds 1.83 electrons, and the two across it 1.77 each on average; I3's p orbital along the axis of Vzz holds 1.85 electrons, and the two across it 1.75 each on average. These counts move charge from anions to cations, so they compare only between sites with like neighbours, and to about 0.03 electron. In our tests an imbalance of under 0.2 electron followed the gradient poorly.", "At Ba1, Ba2, Ba3, Ba4, Ba5, P1, P2, P3, P4 and P5, a coarser mesh of k-points may change the gradient by up to a quarter, or by 0.04 × 10²¹ V/m² where it is small.", "Where the asymmetry is near 1, Vzz's sign and axis say little."]}, "run_times": {"this_property": ["r²SCAN+rVV10 single point with electric field gradients, 2 runs (26 atoms): 40 s (75 k-points) and 72 s (144 k-points) on 16 vCPUs (AMD EPYC).", "r²SCAN+rVV10 single point (26 atoms, 144 k-points): 85 s on 16 vCPUs (AMD EPYC).", "Together these used 53 vCPU-minutes."]}}